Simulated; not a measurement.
{"formula": "Zn2InSbO6", "space_group": "R3", "property": "lattice thermal conductivity", "of": {"temperature_K": 300}, "method": {"name": "the phonons' Boltzmann equation with three-phonon, four-phonon and isotope scattering, and wave-like tunnelling between branches, on forces from r²SCAN", "program": "The DFT code, phono3py 4.13 and FourPhonon 1.3, with our own scripts for the force constants", "known_error": "In our test of r²SCAN near 300 K on 44 crystals that are bonded in three dimensions, it lay typically 13% above single crystals' measured values and 50% above polycrystals', and one in ten was off by a factor of 2."}, "notes": ["The crystal is taken as perfectly ordered, and any mixing of its elements on one kind of site, as in a solid solution, would usually lower the conductivity, and greatly if their masses differ widely.", "The conductivity is a mean over directions, for the perfect lattice as it is at 0 K, whether or not that survives to this temperature.", "The force constants were fitted to the forces in 142 randomly displaced supercells, with Born charges found by perturbation theory with r²SCAN.", "The strongest bonds set the cubic forces' share, which says little of a loosely held atom.", "The carriers' medians are weighted by the heat that each mode carries, and that of the free path needn't be the product of the other two. These medians follow whichever modes still carry the heat, so more scattering can raise them.", "Branches are counted from the lowest at each wavevector.", "The phonons' mesh has 1,089 wavevectors, and a listed mode's share of the heat is that of all its equivalent wavevectors together. The modes nearest Γ also stand for the longer waves that the mesh misses, so their shares, and those of the lowest frequencies, depend on the mesh.", "Tunnelling between branches is in the conductivity, and is left out of the shares of the heat and of the medians.", "An element's sites are numbered in the order in which the structure lists them.", "Wavevectors q are in the reciprocal axes of the conventional cell.", "The values leave out spin–orbit coupling.", "The remaining notes are on the crystal's structure and ground state.", "The gap of an oxide of Zn, Cd, In or tetravalent Sn in r²SCAN is often half the real one."], "values": {"conductivity_W_per_m_K": 5.3, "conductivity_by_axis_W_per_m_K": {"a": 5.3, "b": 5.3, "c": 5.2}, "isotopically_pure_conductivity_W_per_m_K": 5.3, "conductivity_in_100_nm_grains_W_per_m_K": 3.5, "conductivity_by_axis_within_one_100_nm_grain_W_per_m_K": {"a": 3.5, "b": 3.5, "c": 3.5}, "frequency_below_which_heat_is_carried_in_100_nm_grains_cm-1": {"50%": 78, "90%": 214}, "percent_of_heat_by_the_lowest_three_branches_in_100_nm_grains": 66, "lattice_thermal_diffusivity_mm2_per_s": 1.9, "isochoric_heat_capacity_MJ_per_m3_K": 2.85, "heat_carriers": {"median_free_path_nm": 41, "median_speed_km_per_s": 3.0, "median_lifetime_ps": 12, "percent_of_heat_capacity_that_carries_half_the_heat": 0.49}, "frequency_below_which_heat_is_carried_cm-1": {"50%": 60, "90%": 173}, "percent_of_heat_by_frequency_cm-1": {"0 to 50": 43, "50 to 100": 33, "100 to 150": 8, "150 to 200": 8, "200 to 250": 2, "250 to 300": 1, "over 300": 4}, "percent_of_heat_by_branch": {"1": 20, "2": 31, "3": 27, "4": 3, "5": 2, "6": 2, "7 to 30": 15}, "modes_that_carry_the_most_heat": [{"branch": 3, "at": "q = (1/11, 0, 0)", "equivalent_wavevectors": 6, "frequency_cm-1": 45, "speed_km_per_s": 6.6, "lifetime_ps": 32, "percent_of_heat": 9.3}, {"branch": 2, "at": "q = (1/11, 0, 0)", "equivalent_wavevectors": 6, "frequency_cm-1": 23, "speed_km_per_s": 3.4, "lifetime_ps": 63, "percent_of_heat": 4.9}, {"branch": 2, "at": "q = (1/11, 0, 1/3)", "equivalent_wavevectors": 6, "frequency_cm-1": 35, "speed_km_per_s": 3.3, "lifetime_ps": 54, "percent_of_heat": 4.0}, {"branch": 3, "at": "q = (0, 0, 1/3)", "equivalent_wavevectors": 2, "frequency_cm-1": 48, "speed_km_per_s": 5.9, "lifetime_ps": 36, "percent_of_heat": 3.9}, {"branch": 1, "at": "q = (1/11, 0, 0)", "equivalent_wavevectors": 6, "frequency_cm-1": 20, "speed_km_per_s": 3.0, "lifetime_ps": 58, "percent_of_heat": 3.5}, {"branch": 3, "at": "q = (0, 1/11, 1/3)", "equivalent_wavevectors": 6, "frequency_cm-1": 63, "speed_km_per_s": 5.9, "lifetime_ps": 13, "percent_of_heat": 3.1}, {"branch": 3, "at": "q = (1/11, 0, 1/3)", "equivalent_wavevectors": 6, "frequency_cm-1": 64, "speed_km_per_s": 5.9, "lifetime_ps": 12, "percent_of_heat": 2.9}, {"branch": 2, "at": "q = (0, 1/11, 1/3)", "equivalent_wavevectors": 6, "frequency_cm-1": 35, "speed_km_per_s": 3.2, "lifetime_ps": 35, "percent_of_heat": 2.5}], "heat_capacity_weighted_anharmonic_linewidth_percent_of_frequency": 2.6, "cubic_forces_at_classical_thermal_displacements_percent_of_harmonic": 15, "four_phonon_percent_of_heat_carrying_phonons_scattering": 12, "tunnelling_percent_of_conductivity": 7}, "structure": {"cell": {"a": 5.281, "c": 14.074}, "sites": [["Zn", "3a", 0, 0, 0], ["Zn", "3a", 0, 0, 0.4951], ["In", "3a", 0, 0, 0.218], ["Sb", "3a", 0, 0, 0.7113], ["O", "9b", 0.0022, 0.7089, 0.6197], ["O", "9b", 0.0271, 0.339, 0.7808]], "relaxed_in": "r²SCAN", "starting_structure": "a calculated one, made by putting other elements into a structure from the Materials Project or the Crystallography Open Database and relaxing it with the learned potential PET-OMat"}, "ground_state": {"method": "r²SCAN", "program": "dft", "energy_above_hull_meV_per_atom": 13, "magnetic_order": "none"}, "notes_on_the_results": {"notes": ["The conductivity would be 13% higher without four-phonon scattering, and unchanged in the relaxation-time approximation.", "Our own correction for the longest sound waves, which phono3py's mesh samples poorly, gives 15% of the conductivity.", "The grains' walls are taken to scatter every phonon. The conductivity in grains includes 0.40 W/(m K) of tunnelling, which was calculated again with the walls' scattering added to the modes' widths. The values by axis within one grain include tunnelling.", "Tunnelling isn't calculated again for the mean values without four-phonon scattering and with one isotope of each element, but is held at 0.39 W/(m K).", "By the fitted force constants, the lowest optical mode at Γ is 107 cm⁻¹, moving the atoms mostly along c, with 77% of its kinetic energy on Zn (49% on Zn1 and 28% on Zn2) and 11% on Sb; and the lowest mode of the waves that double the cell, at q = (0, 1/2, 1), is 82 cm⁻¹, with 47% of its kinetic energy on Zn (32% on Zn1 and 15% on Zn2), 20% on In, 19% on Sb and 14% on O. A mode can be low because its atoms are heavy, so these shares needn't show which atom is held most loosely.", "A separate calculation of its harmonic spectrum, by frozen waves, found no imaginary mode at its own wavevectors."]}, "run_times": {"this_property": ["Drawing of randomly displaced supercells: 1 s on 4 vCPUs (AMD EPYC).", "r²SCAN single point, 56 runs: from 5 s (50 atoms, 12 k-points) to 14 s (50 atoms, 3×3×3 k-mesh) on 16 vCPUs, summing to 8.7 min.", "r²SCAN single point, 90 runs: from 13 s (30 atoms, 18 k-points) to 27 s (50 atoms, 9 k-points) on 4 vCPUs (AMD EPYC), summing to 28 min.", "r²SCAN DFPT permittivity and Born charges with their ground state (10 atoms, 5×5×5 k-mesh, further k-points of its own for the field's response): 67 s on 4 vCPUs (Intel Xeon Platinum 8488C).", "phono3py and FourPhonon, phonon Boltzmann transport with three-phonon scattering and randomly sampled four-phonon processes, after a fit of force constants to given forces (10 atoms, 1,089 three-phonon q-points): 4.4 min on 16 vCPUs (Intel Xeon).", "Together these used 5.4 vCPU-hours."]}}